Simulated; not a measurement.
{"formula": "Sr2Zn3O5", "space_group": "Immm", "property": "dielectric response", "method": {"name": "r²SCAN perturbation theory, at 0 K", "program": "dft", "known_error": "In our tests against measurements, in r²SCAN, electronic permittivities of main-group and closed-shell compounds were typically 4% too high (65 crystals)."}, "notes": ["In our tests on crystals that have gaps under 1.5 eV and no Pb or Bi, the electronic permittivity was up to 40% off.", "The indices and the reflectance, at normal incidence, hold well below the gap and above the vibrations, and the polarisability is by Clausius and Mossotti's relation. A single permittivity is a mean over directions, and the single index and the reflectance follow from the mean electronic permittivity. The principal indices are listed lowest first, and the birefringence is their spread.", "Tensors have x along a and y in the plane of a and b, and a Born tensor is that of the atom at its site's listed position, with a row for each direction of the field. An element's sites are numbered in the structure's order.", "The listed frequencies are harmonic, at Γ and transverse, with each degenerate set given once, and a negative one is imaginary. Stability away from Γ wasn't calculated.", "The remaining notes are on the crystal's structure and ground state.", "The gap of an oxide of Zn, Cd, In or tetravalent Sn in r²SCAN is often half the real one."], "caution": "Some of these results are doubtful; see the notes after them.", "values": {"static_permittivity": null, "electronic_permittivity": 4.29, "ionic_permittivity": null, "refractive_index": 2.07, "principal_refractive_indices": [2.005, 2.095, 2.11], "birefringence": 0.106, "reflectance_below_the_gap": 0.122, "electronic_polarisability_Å3_per_formula_unit": 16.1, "static_permittivity_tensor": null, "electronic_permittivity_tensor": [[4.02, 0, 0], [0, 4.39, 0], [0, 0, 4.45]], "born_charges_e": [{"site": "Sr", "mean": 2.51, "tensor": [[2.76, 0, 0], [0, 2.31, 0], [0, 0, 2.46]]}, {"site": "Zn1", "mean": 1.99, "tensor": [[0.69, 0, 0], [0, 2.77, 0], [0, 0, 2.52]]}, {"site": "Zn2", "mean": 2.17, "tensor": [[1.95, 0, 0], [0, 2.37, 0], [0, 0, 2.19]]}, {"site": "O1", "mean": -2.3, "tensor": [[-1.94, 0, 0], [0, -2.79, 0], [0, 0, -2.16]]}, {"site": "O2", "mean": -2.2, "tensor": [[-1.71, 0, 0], [0, -2.14, 0], [0, 0, -2.77]]}, {"site": "O3", "mean": -2.33, "tensor": [[-2.38, 0, 0], [0, -2.53, 0], [0, 0, -2.07]]}], "infrared_active_frequencies_cm-1": [-29, 82, 114, 130, 159, 166, 196, 232, 236, 321, 326, 330, 413, 455, 581], "permittivity_that_each_adds": null, "other_optical_frequencies_cm-1": [69, 106, 118, 163, 166, 193, 217, 268, 359, 427, 500, 610], "highest_polar_longitudinal_frequency_cm-1": 648}, "structure": {"cell": {"a": 3.361, "b": 4.2, "c": 18.297}, "sites": [["Sr", "4i", 0, 0, 0.3932], ["Zn", "2a", 0, 0, 0], ["Zn", "4i", 0, 0, 0.2146], ["O", "2d", 0.5, 0, 0.5], ["O", "4i", 0, 0, 0.1061], ["O", "4j", 0.5, 0, 0.2777]], "relaxed_in": "r²SCAN", "starting_structure": "a calculated one from the Open Quantum Materials Database"}, "ground_state": {"method": "r²SCAN", "program": "dft", "energy_above_hull_meV_per_atom": 82, "magnetic_order": "none"}, "notes_on_the_results": {"notes": ["The static permittivity is too unsure to count as a result. A polar vibration, at 29i cm⁻¹, is too near zero to tell whether the crystal would distort, since for such a vibration a real frequency under 32 cm⁻¹ can't be told from an imaginary one. From the electrons and the real vibrations alone, the static permittivity would be 14.4 along a, 25.0 along b and 12.6 along c, with a mean of 17.3.", "The lowest optical vibration's kinetic energy is 97% O, and the highest one's 95% O.", "By site, the lowest vibration's kinetic energy is 65% O2 and 32% O1.", "The structure's symmetry forbids piezoelectricity."]}, "run_times": {"this_property": ["r²SCAN DFPT Γ-point phonons, permittivity and Born charges with their ground state (10 atoms, 128 k-points, further k-points of its own for the field's response): 56 s on 16 vCPUs (AMD EPYC).", "r²SCAN DFPT Γ-point phonons with their ground state (10 atoms, 480 k-points): 51 s on 16 vCPUs (AMD EPYC).", "Together these used 29 vCPU-minutes."]}}